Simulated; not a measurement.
{"conductor": "Au (fcc)", "boundary": "Σ17 (410)[001] symmetric tilt boundary", "disorientation_deg": 28.1, "series": ["The resistance of grain boundaries in Au (fcc): symmetric tilt about [001]", "The resistance of the Σ17 (410)[001] symmetric tilt boundary in cubic conductors"], "method": "Landauer transmission at zero bias between two semi-infinite perfect crystals, from plane-wave PAW DFT in our DFT code, in r²SCAN, PBEsol, LAK (the meta-GGA of Lebeda, Aschebrock and Kümmel) and PBEsol+SOC (with spin–orbit coupling), all on one structure. The junction's potential comes from a slab of 195 atoms, with about 15 Å or more of each crystal, k-points that span 38 Å or more, a Gaussian smearing of 0.1 eV and no search for lower electronic states. Each crystal's potential comes from a bulk run of its own. The plane waves fade out smoothly around 420 eV in r²SCAN, 330 eV in PBEsol, 570 eV in LAK and 330 eV in PBEsol+SOC. The conductance per area, G, is averaged over the electrons' energies at 300 K, with the atoms at rest, and is summed over 1,114 inequivalent k-points in r²SCAN, which the program refined. With G₁ and G₂ the perfect crystals' ballistic conductances, the specific resistance is 1/G − (1/G₁ + 1/G₂)/2, a formula that takes the arriving electrons' directions to be randomised. 1 fΩ m² is 10⁻¹⁵ Ω m². In r²SCAN, PBEsol, LAK and PBEsol+SOC we left out the program's second self-consistent run, at 300 K and on refined k-points.", "structure_found_by": "The clean boundary is flat, ordered and at 0 K. 1,834 trials on interatomic potentials, ranked by the learned potential PET-MAD, proposed its forms. r²SCAN relaxed the best in a periodic bicrystal, whose boundaries are about 13 Å apart, and this is the lowest that ended soundly, or the simplest that ties with it. It was then set between two perfect crystals at r²SCAN's lattice, which were held at the offset of that bicrystal's grains, and r²SCAN relaxed the 19 Å between them again, in a slab with about 7 Å or more of each.", "tests": "On 15 ordered grain boundaries in 11 conductors, 25 Å of each crystal in the slab changed the resistance by at most 0.5%. Relaxing a region about 10 Å thicker around each of those boundaries changed its resistance by at most 2%. As a second code, SIESTA with TBtrans repeated 200 of our smaller ordered boundaries in PBEsol, on the same structures and by the same formula. Of those, 95 had a guest, and 183 were drawn at random. It gave no result on 2 more. Our DFT code's whole resistance differed from SIESTA's by a median 1.3%, and by at most 20%.", "lab_check": "This method missed its lab check. As a share of what measured polycrystals show for each boundary crossed, which is itself uncertain by up to twofold, the median resistance of clean coincidence boundaries was about 90% in Al, 20% in Cu and 20% in Ni. Against less certain measurements it was about 50% in Au and 80% in Mo. Aluminium's coherent twin resisted 9 times as much as in its one measurement, in each of two programs. Earlier studies by this method missed too, as real boundaries in bulk metals resisted more than the calculated ones.", "results": {"r²SCAN": {"specific_resistance_fOhm_m2": 0.196, "conductance_per_fOhm_m2": 0.7531, "perfect_crystal's_ballistic_conductance_per_fOhm_m2": 0.884, "percent_of_channels_reflected": 14.8, "program's_estimate_of_the_k_sum's_error_in_the_conductance_percent": 0.3}, "PBEsol": {"specific_resistance_fOhm_m2": 0.213, "conductance_per_fOhm_m2": 0.743, "perfect_crystal's_ballistic_conductance_per_fOhm_m2": 0.883, "percent_of_channels_reflected": 15.8, "program's_estimate_of_the_k_sum's_error_in_the_conductance_percent": 0.3}, "LAK": {"specific_resistance_fOhm_m2": 0.18, "conductance_per_fOhm_m2": 0.7619, "perfect_crystal's_ballistic_conductance_per_fOhm_m2": 0.883, "percent_of_channels_reflected": 13.7, "program's_estimate_of_the_k_sum's_error_in_the_conductance_percent": 0.3}, "PBEsol+SOC": {"specific_resistance_fOhm_m2": 0.241, "conductance_per_fOhm_m2": 0.7279, "perfect_crystal's_ballistic_conductance_per_fOhm_m2": 0.883, "percent_of_channels_reflected": 17.5, "program's_estimate_of_the_k_sum's_error_in_the_conductance_percent": 0.4}}, "range_across_methods_as_percent_of_their_mean": 29.5, "resistivity_that_one_such_boundary_across_a_line_every_10_nm_would_add_uOhm_cm": {"r²SCAN": 1.96, "PBEsol": 2.13, "LAK": 1.8, "PBEsol+SOC": 2.41}, "copper_calculated_likewise": {"boundary": "Σ17 (410)[001] symmetric tilt boundary", "specific_resistance_fOhm_m2": {"r²SCAN": 0.127, "PBEsol": 0.126, "LAK": 0.132}, "this_boundary's_over_that": {"r²SCAN": 1.5, "PBEsol": 1.7, "LAK": 1.4}}, "the_boundary": {"about": "In r²SCAN, for the clean boundary in the periodic bicrystal. A bond joins atoms within 3.52 Å. An atom is disturbed if its neighbours lie, as a root mean square, over a tenth of the shortest bond from their places in either grain.", "lattice_constants_A": [4.124, 4.124, 4.124], "energy_J_m2": 0.421, "excess_volume_A3_per_A2": 0.34, "repeat's_area_A2": 70.1, "the_boundary's_plane_is": "no mirror or glide plane", "disturbed_atoms_per_nm2": 28.5, "net_bonds_missing_per_nm2": 17.1, "shortest_distances_A": {"bicrystal": {"Au–Au": 2.7}, "bulk": {"Au–Au": 2.92}}}, "its_electrons": {"method": "r²SCAN", "percent_reflected_at_0.15_eV_below_the_Fermi_level_at_it_and_0.15_eV_above": [14, 15, 15], "least_and_most_Bader_charge_e": {"between_the_crystals": {"Au": [-0.03, 0.02]}, "in_the_lower_crystal": {"Au": 0.0}}}, "structure": {"repeat_in_the_plane_A": [[8.249, 0.0, 0.0], [2.0622, 8.5028, 0.0]], "lower_crystal": {"fills_the_heights_below_A": 3.777, "vectors_A": [[-4.1245, 0.0, 0.0], [-2.0622, -8.5028, 0.0], [-2.0622, -2.0007, 0.5002]], "atoms_A": [["Au", 1.029, 3.097, 6.528]]}, "atoms_between_A": [["Au", 9.279, 4.599, 4.036], ["Au", 5.155, 4.599, 4.026], ["Au", 7.222, 2.598, 4.531], ["Au", 3.088, 2.602, 4.528], ["Au", 5.154, 0.595, 5.017], ["Au", 1.032, 0.599, 5.026], ["Au", 5.157, 7.095, 5.534], ["Au", 9.28, 7.1, 5.518], ["Au", 3.106, 5.098, 6.04], ["Au", 7.208, 5.103, 6.039], ["Au", 1.033, 3.108, 6.542], ["Au", 5.159, 3.096, 6.519], ["Au", 3.108, 1.106, 7.011], ["Au", 7.206, 1.09, 7.019], ["Au", 3.1, 7.588, 7.533], ["Au", 7.218, 7.609, 7.543], ["Au", 9.286, 5.638, 7.998], ["Au", 5.16, 5.612, 8.079], ["Au", 7.165, 3.571, 8.51], ["Au", 3.159, 3.575, 8.52], ["Au", 1.025, 1.551, 9.002], ["Au", 5.17, 1.599, 9.111], ["Au", 5.179, 8.161, 9.487], ["Au", 9.262, 8.132, 9.527], ["Au", 7.228, 6.053, 10.054], ["Au", 3.104, 6.061, 10.085], ["Au", 1.037, 4.014, 10.301], ["Au", 5.158, 4.068, 10.645], ["Au", 3.105, 2.07, 11.103], ["Au", 7.221, 2.098, 11.114], ["Au", 1.019, 0.234, 11.592], ["Au", 5.184, 0.365, 11.832], ["Au", 5.217, 6.803, 11.859], ["Au", 9.255, 6.734, 11.929], ["Au", 2.509, 4.32, 12.565], ["Au", 7.822, 4.344, 12.579], ["Au", 5.169, 4.54, 13.394], ["Au", 2.964, 0.615, 13.703], ["Au", 7.363, 0.585, 13.737], ["Au", 3.119, 6.836, 13.76], ["Au", 7.227, 6.887, 13.842], ["Au", 1.032, 2.55, 14.363], ["Au", 5.167, 2.111, 14.568], ["Au", 3.08, 4.368, 15.257], ["Au", 7.254, 4.388, 15.27], ["Au", 9.318, 6.439, 15.658], ["Au", 5.148, 6.421, 15.694], ["Au", 1.047, -0.003, 15.989], ["Au", 7.231, 8.373, 16.185], ["Au", 3.081, 1.858, 16.508], ["Au", 7.255, 1.864, 16.507], ["Au", 5.163, 3.84, 17.154], ["Au", 1.046, 3.883, 17.15], ["Au", 3.102, 5.939, 17.657], ["Au", 7.228, 5.918, 17.681], ["Au", 5.132, 7.937, 18.124], ["Au", 9.323, 7.941, 18.128], ["Au", 1.04, 1.41, 18.581], ["Au", 5.166, 1.396, 18.614], ["Au", 3.1, 3.392, 19.11], ["Au", 7.229, 3.391, 19.11], ["Au", 5.159, 5.409, 19.632], ["Au", 9.292, 5.415, 19.637], ["Au", 3.102, 7.421, 20.143], ["Au", 7.224, 7.42, 20.135], ["Au", 3.096, 0.911, 20.621], ["Au", 7.228, 0.911, 20.625], ["Au", 5.161, 2.905, 21.118], ["Au", 1.037, 2.905, 21.115], ["Au", 7.223, 4.903, 21.625], ["Au", 3.099, 4.901, 21.628], ["Au", 9.284, 6.907, 22.131], ["Au", 5.161, 6.906, 22.129], ["Au", 1.036, 0.408, 22.629], ["Au", 5.159, 0.408, 22.626]], "upper_crystal": {"fills_the_heights_above_A": 22.877, "vectors_A": [[4.1245, 0.0, 0.0], [2.0622, 8.5028, 0.0], [2.0622, 2.0007, 0.5002]], "atoms_A": [["Au", 9.283, 5.405, 19.626]]}}, "run_times": ["r²SCAN relaxation between two leads, in our DFT code (131 atoms): 368 s on 32 vCPUs (AMD EPYC).", "r²SCAN transmission in our DFT code (195 atoms): 508 s on one H100.", "PBEsol transmission in our DFT code (195 atoms): 381 s on one H100.", "LAK transmission in our DFT code (195 atoms): 672 s on one H100.", "PBEsol+SOC transmission in our DFT code (195 atoms): 2,160 s on one H100."]}